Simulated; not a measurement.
{"formula": "Ti4ZnAl4", "space_group": "I4/mmm", "property": "plasma frequency and Fermi velocity", "method": {"name": "r²SCAN", "program": "The DFT code and BoltzTraP2 26.3.1", "known_error": "In our tests on 28 metals, its plasma frequencies missed the measured ones by 13% in the median and were mostly too high, most of all in the magnets Fe and FeSn, at 1.7 and 2.6 times the measured."}, "notes": ["BoltzTraP2 interpolated the bands from 504 irreducible k-points. The sums over the Fermi surface are at 300 K, without spin–orbit coupling. The plasma frequency is Drude's, unscreened. All electrons are taken to have one mean free path λ, which isn't calculated. Correlations that make electrons heavier are left out.", "These are the figures of the magnetic order that is given, and can change much with that order."], "caution": "The crystal's structure or ground state is in some doubt; see the notes after the results.", "structure": {"cell": {"a": 8.671, "c": 3.8}, "sites": [["Ti", "8i", 0.325, 0, 0], ["Zn", "2a", 0, 0, 0], ["Al", "8h", 0.3323, 0.3323, 0]], "relaxed_in": "r²SCAN", "starting_structure": "a calculated one from the Alexandria database"}, "values": {"plasma_frequency_eV": 2.91, "rms_fermi_velocity_1e5_m_per_s": 2.72, "resistivity_times_mean_free_path_1e-16_ohm_m2": 17.0, "lowest_plasma_frequency_eV": 2.26, "highest_plasma_frequency_eV": 3.89, "resistivity_times_mean_free_path_along_best_axis_1e-16_ohm_m2": 10.1, "resistivity_times_mean_free_path_along_worst_axis_1e-16_ohm_m2": 26.0}, "ground_state": {"method": "r²SCAN", "program": "dft", "energy_above_hull_meV_per_atom": 64, "magnetic_order": "antiferromagnetic", "kind_of_order_is_decided_in_this_method": false}, "notes_on_the_results": {"notes": ["The plasma frequency is 2.26 eV in the ab plane and 3.89 along c, with a root mean square of 2.91. On their own k-mesh, these sums have 0.70 states per eV and atom at the Fermi level.", "The resistivity times λ is 26.0 × 10⁻¹⁶ Ω m² in the ab plane and 10.1 along c, with a harmonic mean of 17.0.", "The remaining notes are on the crystal's structure and ground state.", "The magnetic order is undecided, since the lowest states are too close to rank with confidence. DFT often gives a metal weak moments that the real one lacks, so this one's may not be real."]}, "run_times": {"this_property": ["r²SCAN single point with band energies, 7 runs (18 atoms, 324 k-points, spin-polarised): from 17 s (bands at 40 k-points) to 52 s (bands at 504 k-points) on 16 vCPUs (AMD EPYC), summing to 4.3 min.", "BoltzTraP2, band interpolation and Boltzmann transport, 4 runs (18 atoms, 26 bands): from 7 s (40 irreducible k-points) to 12 s (504 irreducible k-points) on 4 vCPUs (Intel Xeon), summing to 35 s.", "Together these used 72 vCPU-minutes."]}}